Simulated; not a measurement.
{"formula": "Cs2CoO3", "space_group": "Cmce", "property": "effective masses", "method": {"name": "r²SCAN+U without spin–orbit coupling or phonons, as the bare bands' conductivity masses, averaged over each edge's carriers at 300 K", "program": "The DFT code and BoltzTraP2 26.3.1"}, "notes": ["A carrier's mass is the harmonic mean over directions.", "The distance to the next band is the least at one k-point, among the states within 0.1 eV of the edge.", "The moments are held in their order, which a real crystal may have lost at 300 K. Another order, even of nearly the same energy, can halve or double a heavy mass.", "Values are capped at 50 mₑ. A heavier mass is only rough, and the interpolation's noise can make it far too light.", "These masses can depend strongly on the U, and with the same U two codes differed by a quarter in one of our tests. Real carriers in such a crystal may hop as small polarons, which are left out.", "The remaining notes are on the crystal's structure and ground state.", "In our tests on oxides, the gap in r²SCAN with a U missed measured ones by 0.5 eV on average, and was about as often too wide as too narrow.", "r²SCAN+U can choose the wrong magnetic order, or give one to a crystal that really has none."], "caution": "Some of these results are doubtful; see the notes after them.", "structure": {"cell": {"a": 5.995, "b": 12.58, "c": 13.794}, "sites": [["Cs", "8f", 0, 0.0562, 0.1395], ["Cs", "8f", 0, 0.1377, 0.574], ["Co", "8f", 0, 0.2396, 0.3239], ["O", "8e", 0.25, 0.2659, 0.25], ["O", "8f", 0, 0.1044, 0.3563], ["O", "8f", 0, 0.1767, 0.9252]], "relaxed_in": "r²SCAN+U (U = 2.3 eV on Co)", "starting_structure": "a calculated one from the Materials Project"}, "values": {"electron_mass_mₑ": 14, "electron_masses_by_direction_mₑ": {"along a": 4.8, "along c": "over 50", "along b": "over 50"}, "electron_density_of_states_mass_mₑ": 18, "effective_density_of_conduction_states_at_300_K_per_cm3": 1.9e+21, "distance_to_the_next_conduction_band_of_its_spin_eV": 0.0, "hole_mass_mₑ": 32, "hole_masses_by_direction_mₑ": {"along a": 15, "along c": "over 50", "along b": "over 50"}, "hole_density_of_states_mass_mₑ": 24, "effective_density_of_valence_states_at_300_K_per_cm3": 2.9e+21, "distance_to_the_next_valence_band_of_its_spin_eV": 0.0}, "ground_state": {"method": "r²SCAN+U", "program": "dft", "energy_above_hull_meV_per_atom": 0, "magnetic_order": "antiferromagnetic"}, "notes_on_the_results": {"notes": ["Electrons: 4.78 mₑ along a, 250 along c and 1100 along b, with a harmonic mean of 14.0. Their density-of-states mass, with all bands and valleys, is 18.0 mₑ. Two bands of one spin meet at the edge.", "Holes: 15.0 mₑ along a, 59 along c and 100 along b, with a harmonic mean of 32.1. Their density-of-states mass, with all bands and valleys, is 23.5 mₑ. At the edge's own wavevector, the next band of its spin lies 0.02 eV lower. Among the states within 0.1 eV of the edge, that vertical distance falls to zero.", "HSE06 puts a band edge in another valley, so the masses may differ from these.", "The gap of these bands, 1.81 eV, is well under HSE06's, 3.04, but HSE06 can overstate the gaps of such compounds, so either may be the nearer.", "The magnetic cell is twice as large as the crystal's primitive cell. That folds the bands, so the next band can be the same one, brought from another wavevector."], "on_the_method": {"known_error": "We have no test on magnets or on bands as narrow as its electrons' and holes', whose masses depend strongly on the functional and the U, and whose real carriers often hop as small polarons."}}, "run_times": {"this_property": ["r²SCAN+U single point with band energies, 7 runs (48 atoms, 40 k-points, spin-polarised): from 44 s (bands at 1 k-point) to 5.5 min (bands at 160 k-points) on 16 vCPUs (AMD EPYC), summing to 25 min.", "BoltzTraP2, band interpolation and Boltzmann transport (48 atoms, 48 bands, 88 irreducible k-points): 4 s on 4 vCPUs (AMD EPYC).", "Together these used 6.7 vCPU-hours."]}}